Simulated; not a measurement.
{"formula": "BAs", "space_group": "F-43m", "property": "a dopant's or impurity's charge states, levels and formation energy", "of": {"defect": "Al on B's site"}, "series": ["Guests on B's site in BAs (F-43m)", "Al on B's site in different crystals"], "results": {"r²SCAN": {"method": {"name": "r²SCAN supercell at one k-point, searched from several starting structures in PBEsol, corrected for its size, and set against HSE06's band edges, with the energies of the states that are stable or nearly so from a larger supercell of 128 atoms at four k-points", "program": "VASP 6.6.1 for the supercells and the alignment of the band edges, and our DFT code for the host's permittivities, gap in HSE06 and competing phases, with our own scripts for the search, the relaxations and the size correction", "known_error": "As it's run here, against 16 measured levels of s and p elements on a site (12 in Si or Ge), this method was 0.09 eV off on average, or 7% of the gap (34% at worst), where guessing mid-gap is 31% off. That passed our mark. It gave no value for 2 more. The tests of the method as it's run here weren't blind: the calculation, and our rules for which values count, were refined after results on those cases had been seen, though nothing was fitted to them. Formation energies were checked only for 8 interstitial 3d metals in Si, and were 0.43 eV (16%) from measured ones on average, and mostly too low.", "formation_energies": "They are VASP's, all lowered by 0.03 eV, which is our DFT code's difference from it on single points at a charge of 0, each with its own elements. That is because VASP's PAW files here are lighter."}, "values": {"host_band_gap_in_HSE06_eV": 1.83, "stable_charges": [0], "transition_levels": [], "formation_energy_with_fermi_level_at_valence_band_top_eV": {"0": 2.06}, "formation_energy_with_fermi_level_in_mid_gap_eV": 2.06, "growth_for_these_energies": {"favours_the_defect": "most", "chemical_potentials_from_elements_at_0_K_eV": {"Al": -1.25, "B": -0.24}, "in_equilibrium_with": ["the phases into which the crystal would decompose, in its place", "elemental As", "solid B₆As from the Materials Project", "solid AlAs from the Materials Project"]}}, "bader_charges": {"method": "Bader's partition of r²SCAN's density in our DFT code, on VASP's structures and spins, in units of e. They are usually much smaller than formal charges.", "by_the_cell's_charge": {"0": {"guest": 2.21, "atom_that_it_replaces": 0.21, "nearest_neighbours": [{"element": "As", "count": 4, "mean_charge": -0.77, "in_the_perfect_crystal": -0.21}]}}}, "second_code": {"method": "Our DFT code repeated the stable states in r²SCAN as single points on VASP's structures and spins, with its own PAW files and its own energies of the elements. It then searched each for a lower electronic state, with the spin free and the atoms held. The structures, the band edges, any change in a larger supercell and any hydrogen-like estimate are taken from the first calculation, so those aren't checked.", "formation_energy_from_the_elements_in_mid_gap": {"VASP_eV": 1.08, "dft_eV": 1.05, "difference_as_percent": -2.9}, "search_by_charge": {"0": "It found no state more than 0.05 eV lower."}}}, "HSE06": {"method": {"name": "HSE06 supercell at one k-point, with the atoms relaxed from where r²SCAN left them after a search in PBEsol, and corrected for its size, with r²SCAN's changes of energy in a larger supercell of 128 atoms at four k-points", "program": "Our DFT code, after the semilocal runs in VASP 6.6.1, with our own scripts for the search, the relaxations and the size correction", "known_error": "As it's run here, against 18 measured levels of s and p elements on a site (13 in Si or Ge), this method was 0.08 eV off on average, or 9% of the gap (36% at worst), and mostly too high, where guessing mid-gap is 32% off. That passed our mark. The tests of the method as it's run here weren't blind: the calculation, and our rules for which values count, were refined after results on those cases had been seen, though nothing was fitted to them."}, "values": {"host_band_gap_eV": 1.83, "stable_charges": [0], "transition_levels": []}}, "DD-RSH-CAM": {"method": {"name": "DD-RSH-CAM supercell at one k-point, with the atoms relaxed from where r²SCAN left them after a search in PBEsol, and corrected for its size, with r²SCAN's changes of energy in a larger supercell of 128 atoms at four k-points", "program": "Our DFT code, after the semilocal runs in VASP 6.6.1, with our own scripts for the search, the relaxations and the size correction", "known_error": "As it's run here, against 16 measured levels of s and p elements on a site (13 in Si or Ge), this method was 0.10 eV off on average, or 10% of the gap (42% at worst), and mostly too high, where guessing mid-gap is 31% off. That passed our mark. It gave no value for 2 more. The tests of the method as it's run here weren't blind: the calculation, and our rules for which values count, were refined after results on those cases had been seen, though nothing was fitted to them."}, "values": {"host_band_gap_eV": 1.79, "stable_charges": [0], "transition_levels": []}}}, "agreement": "The functionals r²SCAN, HSE06 and DD-RSH-CAM agree that this defect stays neutral, with no donor or acceptor level. These results aren't independent: the hybrids start from r²SCAN's structures and spins, or from each other's, and try no other charge, and r²SCAN takes HSE06's band edges.", "formation_energy_from_the_elements_in_mid_gap": {"about": "The guest comes from its element at 0 K, and any atom that it replaces returns to its own, so no compound limits their chemical potentials. The Fermi level is in the middle of HSE06's gap, and each method has its own lowest charge there. The elements have r²SCAN's structures and magnetic orders in each method, but for weak moments and moves worth under 0.05 eV, and any change that r²SCAN found in a larger supercell is added in each. Unless it's noted otherwise, the r²SCAN and rev-vdW-DF2 values are VASP's, shifted by our DFT code's difference from it on single points in r²SCAN. The HSE06 value comes from the same code and supercells as its levels, with no dispersion forces. The rev-vdW-DF2 value comes from single points in VASP on r²SCAN's structures and spins, at each charge within 0.5 eV of the lowest in r²SCAN. HSE06's and rev-vdW-DF2's formation energies haven't been checked against measurements.", "r²SCAN": {"program": "VASP, shifted towards our DFT code", "charge": 0, "energy_eV": 1.05}, "HSE06": {"program": "our DFT code", "charge": 0, "energy_eV": 1.01, "by_charge_with_fermi_level_at_valence_band_top_eV": {"0": 1.01}}, "rev-vdW-DF2": {"program": "VASP, shifted towards our DFT code", "charge": 0, "energy_eV": 1.16}, "agreement": {"on_the_sign": "they agree", "spread_eV": 0.15, "spread_as_percent_of_the_mean_size": 14}}, "explaining_quantities": {"about": "These are for the first supercell, and the charges that came out stable, except those whose energy is only an estimate. Each functional relaxes from the last one's structure, and stops once it's predicted to gain under 8 meV more (16 in r²SCAN, after its first step), so distances may be a few hundredths of an Å off its own minimum, or still the last one's. One k-point can split bonds that should be equal, by as much as 6% for a soft centre in a narrow gap, and so a splitting of that size doesn't show a real distortion. A guest's move off its site may be false too. Orbitals are Kohn–Sham ones at the supercell's one k-point, which misses the band edges, and count from that functional's own valence-band top with no correction for the cell's charge, so they aren't transition levels. The nearest atoms needn't all be bonded.", "host_band_edges_on_r²SCAN's_structure_with_the_mean_potentials_aligned": {"r²SCAN": {"valence_band_top_eV": 0.0, "conduction_band_bottom_eV": 1.37}, "HSE06": {"valence_band_top_eV": -0.3, "conduction_band_bottom_eV": 1.52}}, "host_static_permittivity_in_r²SCAN_principal_values": [9.4, 9.4, 9.4], "r²SCAN": {"moments_and_shares": "within VASP's atomic spheres", "nearest_atoms_of_the_replaced_atom_Å": {"As": [2.07, 2.07, 2.08, 2.08]}, "by_charge": {"0": {"nearest_atoms_Å": {"As": [2.26, 2.26, 2.27, 2.26]}, "guest_off_its_site_Å": 0.01, "largest_move_of_a_host_atom_Å": 0.2, "the_cell's_moment_μB": 0, "highest_filled_orbital": {"eV": -0.23, "percent_on_the_guest": 2}, "lowest_empty_orbital": {"eV": 1.92, "percent_on_the_guest": 1}}}}, "HSE06": {"moments_and_shares": "Hirshfeld's and Voronoi's, in our DFT code", "nearest_atoms_of_the_replaced_atom_Å": {"As": [2.07, 2.07, 2.08, 2.08]}, "by_charge": {"0": {"nearest_atoms_Å": {"As": [2.28, 2.28, 2.28, 2.29]}, "guest_off_its_site_Å": 0.01, "largest_move_of_a_host_atom_Å": 0.22, "the_cell's_moment_μB": 0, "highest_filled_orbital": {"eV": -0.29, "percent_on_the_guest": 4}, "lowest_empty_orbital": {"eV": 2.39, "percent_on_the_guest": 2}}}}, "DD-RSH-CAM": {"moments_and_shares": "Hirshfeld's and Voronoi's, in our DFT code", "nearest_atoms_of_the_replaced_atom_Å": {"As": [2.07, 2.07, 2.08, 2.08]}, "by_charge": {"0": {"nearest_atoms_Å": {"As": [2.28, 2.28, 2.28, 2.28]}, "guest_off_its_site_Å": 0.01, "largest_move_of_a_host_atom_Å": 0.22, "the_cell's_moment_μB": 0, "highest_filled_orbital": {"eV": -0.28, "percent_on_the_guest": 4}, "lowest_empty_orbital": {"eV": 2.35, "percent_on_the_guest": 2}}}}}, "structure": {"host": {"relaxed_in": "r²SCAN", "relaxed_by": "our DFT code", "cell": {"a": 4.784}, "sites": [["B", "4a", 0, 0, 0], ["As", "4c", 0.25, 0.25, 0.25]], "starting_structure": "a measured one from the Crystallography Open Database"}, "defect_in_r²SCAN": {"supercell_vectors_Å": [[-7.177, 0.0, 7.177], [0.0, 7.177, 7.177], [-7.177, 7.177, 0.0]], "the_16_nearest_atoms_from_the_guest_by_charge_Å": {"0": [["As", -1.3, -1.3, 1.31], ["As", 1.3, 1.3, 1.31], ["As", 1.31, -1.31, -1.3], ["As", -1.31, 1.31, -1.3], ["B", -0.01, 2.42, -2.41], ["B", 0.01, -2.42, -2.41], ["B", 2.42, -0.01, -2.41], ["B", -2.42, 0.01, -2.41], ["B", -2.42, 2.42, 0.01], ["B", 2.41, -2.42, 0.0], ["B", 2.42, 2.42, 0.02], ["B", -2.42, -2.42, 0.02], ["B", 0.0, 2.42, 2.43], ["B", 0.0, -2.42, 2.43], ["B", -2.42, 0.0, 2.43], ["B", 2.42, 0.0, 2.43]]}}}, "notes": {"on all the methods": ["Charges from +2 to −2 were calculated, in a supercell of 54 atoms whose images lie 10.1 Å apart. There, at one mean-value k-point, away from Γ, VASP relaxed 19 defect structures with PBEsol, and then, with r²SCAN, the best at each charge that the defect held. A relaxation stops, often at its first step in the second functional, once it is predicted to gain under 4 meV more in the first or 8 meV in the second (16 after its first step), and that gain is counted. One that runs out of steps may have up to 50 meV left. The size correction (after Kumagai and Oba) uses a static permittivity of 9.4. Of the structures in PBEsol, 4 began from random distortions, at a charge of 0. Where PBEsol left other forms near the best there, the lowest few were relaxed in r²SCAN too. That stage found no clearly lower state that is counted.", "An electron that might trap itself beside it wasn't sought.", "Only the nearest neighbours are listed, so longer bonds may be left out.", "Every value leaves out spin–orbit coupling, which in r²SCAN narrows the host's gap by 0.07 eV (5%).", "The host was relaxed with its symmetry kept. On a coarser k-mesh that both codes took, VASP's gap with the supercell's PAW files differs from our DFT code's in HSE06 by +0.004 eV (+0.2%), and in DD-RSH-CAM by +0.047 eV (+2.6%). The conduction-band bottom is set by our DFT code's gap, so depths below it from VASP's cells would change by as much against VASP's own.", "DD-RSH-CAM's share of exact exchange comes from the electronic permittivity in r²SCAN, and wasn't made self-consistent. Fitted to the screening in the random-phase approximation on r²SCAN's bands, its inverse range is 1.37 Å⁻¹.", "The search can still miss a lower structure. In 91 settled defects of a random sample, twelve further random starting structures at each charge that they held lowered the least energy at some Fermi level by over 0.1 eV in 11, in r²SCAN's first supercell. The median of those falls was 0.4 eV (17% of the gap), and the largest 1.9 eV. Counting unstable charges too, 27 of 424 states fell by over 0.1 eV. This record's values include no such further random structures.", "To scale any error here, 0.1 eV is 5.5% of this crystal's gap in HSE06. The tests and other runs of ours that the methods' notes cite mostly used earlier builds of the programs."], "on r²SCAN": ["Aligned by the mean electrostatic potential, HSE06's valence-band top lies 0.30 eV below r²SCAN's, and its conduction-band bottom 0.15 eV above r²SCAN's, whose gap is 1.37 eV with the supercell's settings. Unless it is said below, a deep level stays put while those edges move, so its depth changes by that edge's shift.", "With r²SCAN, VASP also relaxed the states that are stable or nearly so in a larger supercell, of 128 atoms whose images lie 13.5 Å apart, and corrected them likewise. That changed their energies by −0.20 eV at 0. In that cell they and the perfect crystal were last relaxed with four k-points in place of one, which by itself changed their energies by up to 0.01 eV. The results include those changes, while the structures are the first cell's. Any other charge takes the change of the nearest one that was repeated. Counting from the valence-band top, the first cell alone gave no level in the gap. A still larger cell might move the formation energy by up to as much again, either way.", "The defect is neutral at every Fermi level, with no level in the gap.", "At a charge of 0, it has 4 As at 2.26 Å, where B had 4 As at 2.07 Å.", "These energies put the crystal 23 meV per atom above its competing phases of other formulas, which is within the functional's error, so it is taken as level with them, which narrows the chemical potentials' range or fixes them.", "The chemical potentials rest on energies at 0 K in r²SCAN, by our DFT code, of the elements, the host and any competing phases, each relaxed within its symmetry and searched for lower magnetic states in small cells. Those phases were picked from lists of known and predicted crystals by earlier calculations and learned potentials' estimates, so one may have been missed. Unmeasured cells that seem to be only the host with a little of the guest weren't counted."], "on HSE06": ["Our DFT code then relaxed the perfect cell and one of the defect's structures in HSE06, on the same lattice. The perfect cell's atoms hardly moved. The valence-band top is the perfect cell's highest level, moved by HSE06's step from its k-point to the true top, and the gap of 1.8 eV is HSE06's by our DFT code.", "At each structure's end our DFT code searched for a lower electronic state, with the net spin free. The atoms were held in that search, so it can miss a state that is lower only once they have moved. For the states that count it found none more than 0.03 eV lower.", "With r²SCAN, VASP also relaxed the states that are stable or nearly so in a larger supercell, of 128 atoms whose images lie 13.5 Å apart, and corrected them likewise. That changed their energies by −0.20 eV at 0. In that cell they and the perfect crystal were last relaxed with four k-points in place of one, which by itself changed their energies by up to 0.01 eV. HSE06 wasn't run in that cell, and its energies at those charges are given the same changes. Any other charge takes the change of the nearest one that was repeated.", "The defect is neutral at every Fermi level, with no level found in the gap. No positive state was found to be stable in the gap. No negative state was found to be stable in the gap.", "Counting from the valence-band top, the study from r²SCAN's energies, in the same gap, has no level in the gap.", "At a charge of 0, it has 4 As at 2.28 Å, where B had 4 As at 2.07 Å.", "The defect's own relaxation in HSE06 gained 0.02 eV at 0."], "on DD-RSH-CAM": ["Our DFT code then relaxed the perfect cell and one of the defect's structures in DD-RSH-CAM, on the same lattice. The perfect cell's atoms hardly moved. The valence-band top is the perfect cell's highest level, moved by DD-RSH-CAM's step from its k-point to the true top, and the gap of 1.8 eV is DD-RSH-CAM's by our DFT code. DD-RSH-CAM's share of exact exchange falls from 100% at short range to 11% at long range, which is the inverse of the crystal's electronic permittivity, and is half way between at 0.3 Å.", "At each structure's end our DFT code searched for a lower electronic state, with the net spin free. The atoms were held in that search, so it can miss a state that is lower only once they have moved. For the states that count it found none more than 0.03 eV lower.", "With r²SCAN, VASP also relaxed the states that are stable or nearly so in a larger supercell, of 128 atoms whose images lie 13.5 Å apart, and corrected them likewise. That changed their energies by −0.20 eV at 0. In that cell they and the perfect crystal were last relaxed with four k-points in place of one, which by itself changed their energies by up to 0.01 eV. DD-RSH-CAM wasn't run in that cell, and its energies at those charges are given the same changes. Any other charge takes the change of the nearest one that was repeated.", "The defect is neutral at every Fermi level, with no level found in the gap. No positive state was found to be stable in the gap. No negative state was found to be stable in the gap.", "Counting from the valence-band top, the study from r²SCAN's energies, in HSE06's gap of 1.8 eV, has no level in the gap.", "At a charge of 0, it has 4 As at 2.28 Å, where B had 4 As at 2.07 Å.", "The defect's own relaxation in DD-RSH-CAM gained 0.02 eV at 0."]}, "run_times": ["HSE06 single point, with a search for lower states, in our DFT code (54 atoms): 76 s on 8 vCPUs (AMD EPYC).", "HSE06 relaxation, with a search for lower states, in our DFT code, 2 runs (54 atoms): 43 to 132 s each on 8 vCPUs (AMD EPYC, Intel Xeon).", "HSE06 band edges of the host in our DFT code (2 atoms): 4 s on 16 vCPUs (AMD EPYC).", "DD-RSH-CAM single point, with a search for lower states, in our DFT code (54 atoms): 85 s on 8 vCPUs (AMD EPYC).", "DD-RSH-CAM relaxation, with a search for lower states, in our DFT code, 2 runs (54 atoms): 68 to 178 s each on 8 vCPUs (AMD EPYC, Intel Xeon).", "DD-RSH-CAM band edges of the host in our DFT code (2 atoms): 4 s on 16 vCPUs (AMD EPYC).", "HSE06 single point of a reference in our DFT code, 2 runs (1 to 12 atoms): 11 to 18 s each on 8 vCPUs (AMD EPYC).", "r²SCAN single point, with a search for lower states, in our DFT code, 2 runs (54 atoms): 49 to 113 s each on 8 vCPUs (Intel Xeon).", "r²SCAN single point of a reference in our DFT code, 2 runs (1 to 12 atoms): 2 to 3 s each on 8 vCPUs (AMD EPYC)."]}